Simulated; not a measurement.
{"formula": "CuHg2GaS4", "space_group": "I-4", "property": "point defect", "of": {"defect": "Mn on Cu's site"}, "method": {"name": "DD-RSH-CAM supercell at one k-point, with the atoms held where r²SCAN left them after a search in PBEsol, and corrected for its size", "program": "VASP 6.6.1, with our DFT code for the band gap and the permittivities, and pydefect 0.10.1 for the correction", "known_error": "Only four levels of V to Ni in semiconductors were checked, which were 0.5 eV from measured ones on average and up to 1.2."}, "notes": ["Those differ slightly, which adds to the error of any difference between the runs, and can by itself fail a check.", "Charges from +4 to 0 were calculated, in a supercell of 48 atoms whose images lie 10.5 Å apart. There, at one mean-value k-point, away from Γ, VASP relaxed 24 defect structures with PBEsol, and then, with r²SCAN, the best at each charge that the defect held. A relaxation stops, often at its first step in the second functional, once it is predicted to gain under 4 meV more in the first or 8 meV in the second, and that gain is counted. One that runs out of steps may have up to 50 meV left. The size correction (after Kumagai and Oba) uses a static permittivity of 16 to 21 by axis, from our DFT code's perturbation theory with r²SCAN. That functional gives this crystal a direct gap of only 0.18 eV, so the permittivity is a rough one, from a coarse k-mesh that avoids the points of high symmetry.", "Where Mn has a partly filled d or f shell, its levels are less sure, since its structures and spins are r²SCAN's, and a hybrid too can misplace such a shell.", "Only the nearest neighbours are listed, so longer bonds may be left out.", "The remaining notes are on the crystal's structure and ground state.", "r²SCAN puts Cu's and Ag's filled d levels too high, so such a compound's gap is typically 0.6 to 1.1 eV too narrow, and can close."], "caution": "Some of these results are doubtful; see the notes after them.", "structure": {"cell": {"a": 5.661, "c": 10.972}, "sites": [["Cu", "2a", 0, 0, 0], ["Hg", "2b", 0, 0, 0.5], ["Hg", "2c", 0, 0.5, 0.25], ["Ga", "2d", 0, 0.5, 0.75], ["S", "8g", 0.2075, 0.2506, 0.8758]], "relaxed_in": "r²SCAN", "starting_structure": "a calculated one from the Alexandria database"}, "values": {"host_band_gap_eV": 1.27, "stable_charges": [1, 0], "further_charges_may_be_stable": true, "transition_levels": [{"charges": "+1/0", "above_valence_band_eV": null, "below_conduction_band_eV": null}]}, "ground_state": {"method": "r²SCAN", "program": "our DFT code", "energy_above_hull_meV_per_atom": 17, "magnetic_order": "none"}, "notes_on_the_results": {"notes": ["VASP then ran DD-RSH-CAM on two of the defect's structures and on the perfect cell, with the atoms held. Those are the states that were stable in r²SCAN or might become so, and the hybrid hasn't tested any other charge. The valence-band top is the perfect cell's highest level, moved by r²SCAN's step from its k-point to the true top, and the gap of 1.3 eV is DD-RSH-CAM's by our DFT code. These values leave out spin–orbit coupling, which narrows the ground state's gap by 0.04 eV. DD-RSH-CAM's share of exact exchange falls from 100% at short range to 9% at long range, which is the inverse of the crystal's electronic permittivity, and is half way between at 0.4 Å. In our tests DD-RSH-CAM gives Cu₂O its measured gap, but makes those of CuCl, CuBr and CuI 0.5 to 0.8 eV too wide.", "As the Fermi level rises through the gap, the defect's charge goes from +1 to 0. (+1/0) isn't settled: at a charge of 0, a further electron may well be held like the one before it, but this method can't show by how much. It isn't known whether the defect can turn negative.", "Counting from the valence-band top, the study from r²SCAN's energies, in HSE06's gap of 1.0 eV, has (+1/0) not settled.", "At a charge of +1, with five unpaired electrons and 98% of the atoms' spin on one Mn, it has 4 S at 2.41 Å, where Cu had 4 S at 2.29 Å.", "In DD-RSH-CAM some of the charge is in a band at a charge of 0, so that state is left out.", "These further numbers aren't settled. A state at a charge of 0 isn't counted, since some of the charge is in a band. If it is counted, then by DD-RSH-CAM's own states, at +1 and 0, (+1/0) lies 0.95 eV inside the conduction band. The energy of so spread an electron depends on the cell. At its one k-point, the perfect crystal's lowest empty level lies 1.14 eV above the conduction-band bottom, and the electron gains up to 0.17 eV by exchange with itself."]}, "run_times": {"this_property": ["Our DFT code, r²SCAN DFPT permittivity and Born charges with their ground state (8 atoms, 245 k-points, 14×14×14 k-mesh for the density and further k-points of its own for the field's response): 2.5 min on 16 vCPUs (AMD EPYC).", "Our DFT code, RPA@r²SCAN dielectric matrix at one q-point with its ground state (8 atoms, 4 k-points, 734 empty bands, 150 eV screening cutoff): 12 s on 16 vCPUs (AMD EPYC).", "Our DFT code, DD-RSH-CAM single point (8 atoms, 5×5×5 k-mesh): 1.8 min on 16 vCPUs (AMD EPYC).", "Our DFT code, r²SCAN single point (8 atoms, 4×4×4 k-mesh): 7 s on 4 vCPUs (AMD EPYC).", "Our DFT code, HSE06 single point, 2 runs (8 atoms, 5×5×5 k-mesh): 52 to 75 s each on 16 vCPUs (AMD EPYC).", "Our DFT code, HSE06 single point with band energies (8 atoms, 5×5×5 k-mesh, bands at 3 k-points): 89 s on 16 vCPUs (AMD EPYC).", "Our DFT code, r²SCAN single point with band energies (8 atoms, 5×5×5 k-mesh, bands at 4 k-points): 8 s on 4 vCPUs (AMD EPYC).", "Our DFT code, r²SCAN DFPT permittivity and Born charges with their ground state (8 atoms, 4×4×4 k-mesh): 1.9 min on 16 vCPUs (AMD EPYC).", "Our DFT code, r²SCAN DFPT Γ-point phonons with their ground state (8 atoms, 4×4×4 k-mesh): 7.2 min on 16 vCPUs (AMD EPYC).", "pydefect, finite-size charge corrections, 23 runs: 2 to 3 s each on 4 vCPUs, summing to 52 s.", "Its runs, timed or not, include those on the perfect crystal, and the semilocal search for the defect's structures."]}}